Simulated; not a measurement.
{"formula": "SrLa2Al2O7", "space_group": "I4/mmm", "property": "electric field gradients and quadrupole couplings", "method": {"name": "r²SCAN", "program": "dft", "known_error": "In our tests on 74 crystals, 83 quadrupole couplings of various elements lay typically 10% from the measured ones, and within 25% four times in five, though small ones can be far off."}, "notes": ["The gradients are for atoms at rest. Vzz is the tensor's principal value of largest size. A coupling is the size of eQVzz/h, for the isotope's tabulated quadrupole moment Q (Stone, IAEA, INDC(NDS)-0833, 2021). A site's number counts its element's sites in the structure's order.", "The remaining notes are on the crystal's structure and ground state.", "The gap in r²SCAN is typically 20 to 30% too narrow, by our tests."], "structure": {"cell": {"a": 3.751, "c": 20.582}, "sites": [["Sr", "2a", 0, 0, 0], ["La", "4e", 0, 0, 0.1801], ["Al", "4e", 0, 0, 0.4107], ["O", "2b", 0, 0, 0.5], ["O", "4e", 0, 0, 0.2992], ["O", "8g", 0, 0.5, 0.099]], "relaxed_in": "r²SCAN", "starting_structure": "a calculated one from the Materials Project"}, "values": {"sites": {"Sr": {"Vzz_1e21_V_per_m2": 3.01, "asymmetry": 0.0, "isotope": "87Sr", "quadrupole_coupling_size_MHz": 22.2, "highest_NQR_line_MHz": 3.7}, "La": {"Vzz_1e21_V_per_m2": -12.2, "asymmetry": 0.0, "isotope": "139La", "quadrupole_coupling_size_MHz": 60.6, "highest_NQR_line_MHz": 13.0}, "Al": {"Vzz_1e21_V_per_m2": 1.42, "asymmetry": 0.0, "Vzz_axis": "along c (towards a neighbouring O)", "isotope": "27Al", "quadrupole_coupling_size_MHz": 5.02, "highest_NQR_line_MHz": 1.51}, "O1": {"Vzz_1e21_V_per_m2": 4.06, "asymmetry": 0.0, "isotope": "17O", "quadrupole_coupling_size_MHz": 2.51, "highest_NQR_line_MHz": 0.753}, "O2": {"Vzz_1e21_V_per_m2": -0.67, "asymmetry": 0.0, "isotope": "17O", "quadrupole_coupling_size_MHz": 0.415, "highest_NQR_line_MHz": 0.125}, "O3": {"Vzz_1e21_V_per_m2": 3.48, "asymmetry": 0.5, "isotope": "17O", "quadrupole_coupling_size_MHz": 2.15, "highest_NQR_line_MHz": 0.618}}}, "ground_state": {"method": "r²SCAN", "program": "dft", "energy_above_hull_meV_per_atom": 8, "magnetic_order": "none"}, "notes_on_the_results": {"notes": ["By Löwdin's projections, Al's p orbital along the axis of Vzz holds 0.44 electrons, and the two across it 0.45 each on average. These counts move charge from anions to cations, so they compare only between sites with like neighbours, and to about 0.03 electron. In our tests an imbalance of under 0.2 electron followed the gradient poorly."]}, "run_times": {"this_property": ["r²SCAN single point with electric field gradients (12 atoms, 256 k-points): 10 s on 4 vCPUs (AMD EPYC).", "r²SCAN single point (12 atoms, 256 k-points): 13 s on 4 vCPUs (AMD EPYC).", "Together these used 92 vCPU-seconds."]}}